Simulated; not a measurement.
{"formula": "K2NpSbTe4", "space_group": "P2/m", "property": "magnetic ordering temperature, exchange couplings and magnons", "method": {"name": "r²SCAN linear response, with a classical Monte Carlo", "program": "The DFT code and UppASD 6.0.2", "known_error": "Our tests had too few crystals with such spins to give its error."}, "notes": ["These values belong to the calculated collinear order, which may well not be the real one, and another order would have others.", "The spins are turned slightly, with all the electrons free to relax, and the energy is mapped on E = −Σ J e·e over pairs of unit vectors, so a positive J favours parallel spins.", "The response is on a k-mesh of 48 points, with 172 empty bands and a smearing of 0.05 eV.", "The Curie–Weiss temperature is much rougher than an ordering temperature, and can have the wrong sign where couplings compete.", "With the same couplings, quantum spins S would have mean-field and Curie–Weiss temperatures (S + 1)/S times as large as these classical ones.", "The remaining notes are on the crystal's structure and ground state.", "A partly filled 5f shell has several states in r²SCAN, and a calculation can end in one that is up to 0.1 eV per atom above the lowest, with another gap and another ranking of the magnetic orders.", "The ground state's moments on neptunium are the spins alone, without the orbital moments that spin–orbit coupling brings. The real moments on neptunium, and their order, may be quite different, or they may vanish.", "The ground state's two gaps alone don't show whether spin–orbit coupling has inverted the bands.", "With moments on an open 5f shell, the gap in r²SCAN+rVV10 was typically one to two thirds of HSE06's in our tests, both without spin–orbit coupling, which may narrow them.", "With spin–orbit coupling a gap in r²SCAN+rVV10 is usually too narrow, unless the bands are inverted, so it needn't be nearer the real one than the gap without.", "r²SCAN+rVV10 can choose the wrong magnetic order, or give one to a crystal that really has none."], "caution": "Some of these results are doubtful; see the notes after them.", "structure": {"cell": {"a": 7.863, "b": 4.516, "c": 8.521, "beta": 107.72}, "sites": [["K", "1a", 0, 0, 0], ["K", "1e", 0.5, 0.5, 0], ["Np", "1f", 0, 0.5, 0.5], ["Sb", "1g", 0.5, 0, 0.5], ["Te", "2m", 0.2439, 0, 0.7153], ["Te", "2n", 0.2681, 0.5, 0.2889]], "relaxed_in": "r²SCAN+rVV10", "starting_structure": "a calculated one from the Alexandria database"}, "values": {"neel_temperature_K": null}, "ground_state": {"method": "r²SCAN+rVV10", "program": "dft", "energy_above_hull_meV_per_atom": 0, "magnetic_order": "antiferromagnetic", "kind_of_order_is_decided_in_this_method": false}, "notes_on_the_results": {"notes": ["Because of the f moments of Np, none of the figures below is given as a value.", "In this calculation it is an insulator. Its spins are Np 4.00 μB, with what they induce around them. Spin–orbit coupling is left out, and the functional describes the f moments of Np badly, so what follows may be far from the truth.", "The chief couplings in meV, each with the first atom's number of such neighbours and how their spins lie: Np–Np +3.07 (2 at 4.52 Å, parallel), −0.24 (2 at 7.86 Å, opposed), −0.25 (4 at 9.07 Å, opposed), +0.03 (2 at 9.68 Å, opposed).", "All of one atom's couplings add up to: Np +7.48 meV. In such a sum each counts as positive where it favours this order. The model fades them out between 7 and 14 Å, and each sum is of the faded ones, though the chief couplings are given whole. In the model, parallel spins lie 1.2 meV per spin above this order, with the structure held.", "Cooled in UppASD, the model ends in another collinear order, 0.05 meV per spin below this order. That gain is only 1.4% of the cooled state's energy. In that state the Np–Np pairs at 9.68 Å that are opposed in this order have a mean cosine of +1.00, and the Np–Np pairs at 10.68 Å that are opposed in this order have a mean cosine of +1.00. It differs only in how its layers are stacked, so it counts as the same.", "In a classical Monte Carlo (UppASD) it orders at 13 K, against 29 K in mean field. In one direction its order has next to no stiffness, since its layers or chains are hardly coupled or since couplings cancel, and a lone layer or chain of such spins never quite orders. So the Monte Carlo's figure is only an estimate: the temperature at which the order spreads across the finite sample that was simulated, or across one of its layers. Whether and where the real crystal orders would depend on its anisotropy and on quantum fluctuations, which are left out. The Curie–Weiss temperature is +20 K for these classical spins.", "Since this order isn't stable in the model, it has no magnons.", "In our tests this response put near neighbours' couplings up to about 4 meV too far in favour of the order that it started from. With couplings as weak as these, that can decide whether the order is stable, and raise its temperature and its magnons' energies and speeds.", "The remaining notes are on the crystal's structure and ground state.", "Its orders lie further apart than couplings of spins could put them, mostly by their fillings of the 5f orbitals, so the order is in doubt."]}, "run_times": {"this_property": ["r²SCAN single point (16 atoms, 30 k-points, spin-polarised, light settings): 28 s on 16 vCPUs (Intel Xeon).", "r²SCAN single point with exchange couplings (16 atoms, 48 k-points, spin-polarised): 6.4 min on 32 vCPUs (Intel Xeon).", "UppASD, classical Heisenberg Monte Carlo temperature scan with the model's ground state (2 spins and 42 couplings per cell, supercells of some thousands of spins): 47 s on 16 vCPUs (AMD EPYC).", "Together these used 3.7 vCPU-hours."]}}